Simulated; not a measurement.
{"formula": "C14H30CuN8O2S2", "space_group": "P-1", "property": "Bader charges", "method": {"name": "r²SCAN+rVV10, with Bader's analysis of the density", "program": "our DFT code", "known_error": "In our tests on over 100 crystals, our DFT code's and VASP's mean charges of an element differed by 0.01 e in the median, and by about 0.3 e at most, in perchlorates, where our DFT code's match a calculation with all the electrons."}, "notes": ["Sites are numbered by element in the order of the structure's list, and are given only where an element's atoms differ by 0.05 e or more.", "A Bader charge is not an oxidation state: in a salt it's usually smaller, and in an alloy it also counts how the atoms share the space.", "Our own script averages the atoms' charges, and gives any maximum of the density on a bond between two like atoms of a non-metal or metalloid to those atoms.", "The remaining notes are on the crystal's structure and ground state.", "Without a U, the gap in r²SCAN+rVV10 of a compound with moments on an open d shell can be several times too narrow.", "r²SCAN+rVV10 can choose the wrong magnetic order, or give one to a crystal that really has none."], "caution": "The crystal's structure or ground state is in some doubt; see the notes after the results.", "structure": {"cell": {"a": 6.943, "b": 9.193, "c": 9.402, "alpha": 112.72, "beta": 106.79, "gamma": 103.03}, "sites": [["Cu", "1a", 0, 0, 0], ["C", "2i", 0.0252, 0.04, 0.3355], ["C", "2i", 0.026, 0.7703, 0.1497], ["C", "2i", 0.0324, 0.2848, 0.2812], ["C", "2i", 0.0303, 0.6793, 0.8664], ["C", "2i", 0.2904, 0.2207, 0.7829], ["C", "2i", 0.3527, 0.391, 0.7832], ["C", "2i", 0.4312, 0.7823, 0.6078], ["O", "2i", 0.4224, 0.5426, 0.1771], ["N", "2i", 0.0559, 0.2303, 0.0154], ["N", "2i", 0.055, 0.9024, 0.79], ["N", "2i", 0.0579, 0.1418, 0.7353], ["N", "2i", 0.36, 0.7131, 0.4589], ["H", "2i", 0.0186, 0.3618, 0.8756], ["H", "2i", 0.0358, 0.4579, 0.1795], ["H", "2i", 0.0217, 0.9046, 0.5601], ["H", "2i", 0.032, 0.6544, 0.6283], ["H", "2i", 0.2025, 0.089, 0.3848], ["H", "2i", 0.2033, 0.8318, 0.2078], ["H", "2i", 0.2096, 0.3334, 0.3478], ["H", "2i", 0.2075, 0.7287, 0.9336], ["H", "2i", 0.221, 0.2977, 0.0733], ["H", "2i", 0.2204, 0.9388, 0.828], ["H", "2i", 0.2528, 0.3748, 0.6597], ["H", "2i", 0.3245, 0.4847, 0.8806], ["H", "2i", 0.3303, 0.1324, 0.6893], ["H", "2i", 0.3943, 0.2402, 0.9075], ["H", "2i", 0.3999, 0.6085, 0.278], ["S", "2i", 0.4679, 0.1195, 0.1845]], "relaxed_in": "r²SCAN+rVV10", "starting_structure": "a measured one from the Crystallography Open Database"}, "values": {"mean_charges_e": {"Cu": 0.99, "C": 0.49, "O": -1.2, "N": -1.18, "H": 0.13, "S": 0.08}, "charges_of_unlike_sites_e": {"C1": 0.68, "C2": 0.69, "C3": 0.31, "C4": 0.32, "C5": 0.34, "C6": 0.54, "C7": 0.53, "N1": -1.1, "N2": -1.09, "N3": -1.15, "N4": -1.39, "H1": 0.04, "H2": 0.05, "H3": 0.06, "H4": 0.04, "H5": 0.06, "H6": 0.07, "H7": 0.05, "H8": 0.04, "H9": 0.44, "H10": 0.41, "H11": 0.01, "H12": 0.03, "H13": 0.03, "H14": 0.0, "H15": 0.62}, "mean_basin_volumes_Å3": {"Cu": 10.5, "C": 7.8, "O": 16.1, "N": 13.3, "H": 5.6, "S": 27.6}}, "ground_state": {"method": "r²SCAN+rVV10", "program": "our DFT code", "energy_above_hull_meV_per_atom": 180, "magnetic_order": "ferromagnetic", "kind_of_order_is_decided_in_this_method": false}, "notes_on_the_results": {"notes": ["The remaining notes are on the crystal's structure and ground state.", "Its volume ends 6% smaller than in the measured structure from which it began. The calculation leaves out thermal and zero-point expansion.", "The magnetic order is undecided, since the lowest states are too close to rank with confidence.", "The gap depends on the order: in r²SCAN+rVV10 and on the same k-points, another state, with opposed spins and no net moment, has a gap that is 0.11 eV wider."]}, "run_times": {"this_property": ["Our DFT code, r²SCAN+rVV10 single point with Bader charges (57 atoms, 96 k-points, spin-polarised): 98 s on 16 vCPUs (AMD EPYC)."]}}